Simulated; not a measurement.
{"formula": "La2CuPtO6", "space_group": "P2_1/m", "property": "altermagnetism and spin splitting", "method": {"name": "r²SCAN+U (U = 3 eV on Cu)", "program": "dft", "known_error": "Its classing of a given order agreed with a second analysis for all 137 antiferromagnets in our tests, and r²SCAN overstated the largest splitting by 40% in the one metal that we set against photoemission (Yang et al., arXiv:2405.12575)."}, "notes": ["These values belong to the calculated collinear order, which may well not be the real one, and another order would have others.", "The remaining notes are on the crystal's structure and ground state.", "In our tests on ten oxides and oxychlorides of divalent Cu, the gap in r²SCAN with a U missed measured ones by 0.4 eV on average, and was from 1.0 too narrow to 0.4 too wide.", "r²SCAN+U can choose the wrong magnetic order, or give one to a crystal that really has none.", "Where Cu is beyond divalent, the gap and the moments can be false: r²SCAN with a U gave both to LaCuO₃, whose films are paramagnetic metals (Wang et al., arXiv:2504.07369, 2025)."], "structure": {"cell": {"a": 7.666, "b": 7.654, "c": 8.592, "beta": 90.86}, "sites": [["La", "2e", 0.215, 0.25, 0.2472], ["La", "2e", 0.2299, 0.25, 0.8007], ["La", "2e", 0.723, 0.25, 0.7862], ["La", "2e", 0.725, 0.25, 0.2319], ["Cu", "2a", 0, 0, 0], ["Cu", "2b", 0.5, 0, 0], ["Pt", "2c", 0, 0, 0.5], ["Pt", "2d", 0.5, 0, 0.5], ["O", "2e", 0.0788, 0.25, 0.54], ["O", "2e", 0.4796, 0.25, 0.4199], ["O", "2e", 0.5372, 0.25, 0.0115], ["O", "2e", 0.9609, 0.25, 0.9769], ["O", "4f", 0.044, 0.5416, 0.73], ["O", "4f", 0.2485, 0.5383, 0.4255], ["O", "4f", 0.2503, 0.0388, 0.0339], ["O", "4f", 0.4515, 0.0442, 0.7283]], "relaxed_in": "r²SCAN+U (U = 3 eV on Cu)", "starting_structure": "a guess, made by putting other elements into another crystal's structure, and relaxing or resizing it with learned potentials"}, "values": {"is_altermagnet": true, "largest_spin_moment_within_a_sphere_μB": 0.61, "wave_type": "d", "mean_splitting_in_the_top_1_eV_of_filled_states_eV": 0.013, "mean_splitting_in_the_bottom_1_eV_of_empty_states_eV": 0.004, "largest_splitting_in_those_filled_states_eV": 0.097, "is_clearly_below_other_sorts_of_order": false, "best_other_order_less_best_altermagnet_meV_per_magnetic_atom": -0.2}, "ground_state": {"method": "r²SCAN+U", "program": "dft", "energy_above_hull_meV_per_atom": 0, "magnetic_order": "antiferromagnetic"}, "notes_on_the_results": {"notes": ["In the calculated order, spins are opposed in all of the Cu1–Cu1 pairs at 3.83 Å and in all of the Cu2–Cu2 pairs at 3.83 Å. An element's sites are numbered as they come in the structure. The real crystal's pattern can be another.", "It is an altermagnet, of d-wave type. No translation or inversion takes one spin's atoms to the other's, but a twofold screw rotation does. So the two spins' bands are split, with a sign that changes across two surfaces through Γ. Of the orders that were searched, the best that isn't an altermagnet lies 61 meV per Cu higher. That compares the best order of each sort on the structure and k-points of the search's rougher runs, and so leaves out what each gains by relaxing. An order that alternates from cell to cell is no altermagnet. For each of the 7 distinct ways to double the cell, the one that is most like this order was also run, with no atom moved from this order's own relaxed structure. The lowest of those, which alternates across the (001) planes, lies within 0.5 meV per Cu of it, which is too close to rank. The energy that is given for the best other order counts the lowest of the doubled cells too.", "The splittings leave out spin–orbit coupling, and are between each band and the same band of the other spin at its k-point. A mean splitting is over a mesh of 251 k-points that is skewed to keep off the planes where symmetry allows no splitting. The largest splitting found in the top 1 eV of the filled states is 0.097 eV, between −0.84 and −0.74 eV from the valence top, at a point near k = (0.07, 0.27, 0.36). Bands are paired in order of energy, which understates a splitting where they cross. Here k is in the reciprocal axes of the conventional cell."]}, "run_times": {"this_property": ["r²SCAN+U single point with band energies (40 atoms, 90 k-points, bands at 125 k-points, spin-polarised): 3.4 min on 16 vCPUs (Intel Xeon).", "r²SCAN+U single point, 8 runs (spin-polarised): from 73 s (40 atoms, 64 k-points) to 4.1 min (80 atoms, 32 k-points) on 16 vCPUs (Intel Xeon), summing to 25 min.", "Together these used 7.5 vCPU-hours."]}}